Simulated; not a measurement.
{"series": "Ni on Ba's site in different crystals", "what_changes": "the host, in order of its band gap", "about": "These values are gathered from the members' own records, and the series may have further members that aren't given here. A pair of members is compared in the methods that have both. The methods disagree on it if two put it in opposite orders, each by more than any stated margin, and it's otherwise too close to tell if one is within that margin. Signs are counted likewise. A percentage is null where the mean size is within the margin. Agreement between methods doesn't show that they're right.", "quantities": [{"quantity": "the donor level, at which it stops being positive, in eV below the conduction-band bottom", "methods_and_checks": ["Each member is one guest atom in a supercell at one k-point, corrected for the cell's size, and usually by a larger cell in r²SCAN, which in narrow gaps has four. With VASP its structures were searched for in PBEsol and relaxed in r²SCAN, with rVV10 where that is named. The hybrids HSE06 and DD-RSH-CAM, in our DFT code, start mainly from those and from each other's, and r²SCAN's levels are set against HSE06's band edges, so the three aren't independent. Spin–orbit coupling is left out. Where an element has several sites, members may be on different ones. A value that isn't settled is left out, and the members' own records have further doubts. On 104 measured levels r²SCAN was 14% of the gap off on average, which passed our mark. It missed on 3d metals on a site and in Ge. On 105 measured levels HSE06 was 13% of the gap off on average, which passed our mark. It missed on 3d metals on a site, on interstitials and in Ge. On 98 measured levels DD-RSH-CAM was 16% of the gap off on average, which passed our mark. It missed on 3d metals on a site, on interstitials, in Ge, on single acceptors, on interstitial hydrogen and on 3d metals. The tests of the method as it's run here weren't blind: the calculation, and our rules for which values count, were refined after results on those cases had been seen, though nothing was fitted to them. In earlier blind tests against measurement, all three passed our mark on hydrogen and missed it on single donors, and r²SCAN passed it on 3d metals and missed it on single acceptors. A level in the gap is never negative, so the tally of signs says nothing here."], "members": [{"member": "BaTiO3 (P4mm)", "note": "The host is probably unstable at 0 K. It has no larger supercell.", "r²SCAN": 1.74, "HSE06": 2.05, "DD-RSH-CAM": 3.38}, {"member": "BaTiO3 (R3m)", "r²SCAN": 2.21, "HSE06": 2.75, "DD-RSH-CAM": 4.13}], "agreement": {"margin": 0.05, "all methods": {"on_each_member's_sign": {"agree": 2, "disagree": 0}, "on_each_pair's_order": {"agree": 1, "disagree": 0}}, "HSE06 against r²SCAN": {"on_each_member's_sign": {"agree": 2, "disagree": 0}, "on_each_pair's_order": {"agree": 1, "disagree": 0}, "mean_difference": 0.425, "mean_absolute_difference_as_percent_of_the_mean_size": 21.5, "mean_absolute_difference_in_changes_between_members_as_percent_of_their_mean_size": 48.9}, "DD-RSH-CAM against r²SCAN": {"on_each_member's_sign": {"agree": 2, "disagree": 0}, "on_each_pair's_order": {"agree": 1, "disagree": 0}, "mean_difference": 1.78, "mean_absolute_difference_as_percent_of_the_mean_size": 90.1, "mean_absolute_difference_in_changes_between_members_as_percent_of_their_mean_size": 59.6}}}, {"quantity": "the acceptor level, at which it turns negative, in eV above the valence-band top", "methods_and_checks": ["Each member is one guest atom in a supercell at one k-point, corrected for the cell's size, and usually by a larger cell in r²SCAN, which in narrow gaps has four. With VASP its structures were searched for in PBEsol and relaxed in r²SCAN, with rVV10 where that is named. The hybrids HSE06 and DD-RSH-CAM, in our DFT code, start mainly from those and from each other's, and r²SCAN's levels are set against HSE06's band edges, so the three aren't independent. Spin–orbit coupling is left out. Where an element has several sites, members may be on different ones. A value that isn't settled is left out, and the members' own records have further doubts. On 104 measured levels r²SCAN was 14% of the gap off on average, which passed our mark. It missed on 3d metals on a site and in Ge. On 105 measured levels HSE06 was 13% of the gap off on average, which passed our mark. It missed on 3d metals on a site, on interstitials and in Ge. On 98 measured levels DD-RSH-CAM was 16% of the gap off on average, which passed our mark. It missed on 3d metals on a site, on interstitials, in Ge, on single acceptors, on interstitial hydrogen and on 3d metals. The tests of the method as it's run here weren't blind: the calculation, and our rules for which values count, were refined after results on those cases had been seen, though nothing was fitted to them. In earlier blind tests against measurement, all three passed our mark on hydrogen and missed it on single donors, and r²SCAN passed it on 3d metals and missed it on single acceptors. A level in the gap is never negative, so the tally of signs says nothing here."], "members": [{"member": "BaTiO3 (P4mm)", "note": "It is (0/−2) in DD-RSH-CAM. The host is probably unstable at 0 K. It has no larger supercell.", "r²SCAN": 2.93, "HSE06": 3.08, "DD-RSH-CAM": 3.61}, {"member": "BaTiO3 (R3m)", "note": "It is (0/−2) in DD-RSH-CAM.", "r²SCAN": 3.06, "HSE06": 3.24, "DD-RSH-CAM": 4.52}], "agreement": {"margin": 0.05, "all methods": {"on_each_member's_sign": {"agree": 2, "disagree": 0}, "on_each_pair's_order": {"agree": 1, "disagree": 0}}, "HSE06 against r²SCAN": {"on_each_member's_sign": {"agree": 2, "disagree": 0}, "on_each_pair's_order": {"agree": 1, "disagree": 0}, "mean_difference": 0.165, "mean_absolute_difference_as_percent_of_the_mean_size": 5.5, "mean_absolute_difference_in_changes_between_members_as_percent_of_their_mean_size": 23.1}, "DD-RSH-CAM against r²SCAN": {"on_each_member's_sign": {"agree": 2, "disagree": 0}, "on_each_pair's_order": {"agree": 1, "disagree": 0}, "mean_difference": 1.07, "mean_absolute_difference_as_percent_of_the_mean_size": 35.7, "mean_absolute_difference_in_changes_between_members_as_percent_of_their_mean_size": 600.0}}}, {"quantity": "formation energy from the elements at 0 K, with the Fermi level in mid-gap, in eV", "methods_and_checks": ["The guest comes from its element at 0 K, and any atom that it replaces returns to its own, so no compound limits their chemical potentials. The Fermi level is in the middle of HSE06's gap, and each method has its own lowest charge there. The elements have r²SCAN's structures and magnetic orders in each method, but for weak moments and moves worth under 0.05 eV, and any change that r²SCAN found in a larger supercell is added in each. Unless it's noted otherwise, the r²SCAN and rev-vdW-DF2 values are VASP's, shifted by our DFT code's difference from it on single points in r²SCAN. The HSE06 value comes from the same code and supercells as its levels, with no dispersion forces. The rev-vdW-DF2 value comes from single points in VASP on r²SCAN's structures and spins, at each charge within 0.5 eV of the lowest in r²SCAN. HSE06's and rev-vdW-DF2's formation energies haven't been checked against measurements."], "members": [{"member": "BaTiO3 (P4mm)", "note": "HSE06's value rests on elemental Ni, and a hybrid is poorly suited to a magnetic metal. The host is probably unstable at 0 K. It has no larger supercell.", "r²SCAN": 6.09, "HSE06": 4.93, "rev-vdW-DF2": 6.34}, {"member": "BaTiO3 (R3m)", "note": "The charge in mid-gap is 0 in r²SCAN, 0 in HSE06, +1 in rev-vdW-DF2. HSE06's value rests on elemental Ni, and a hybrid is poorly suited to a magnetic metal.", "r²SCAN": 6.52, "HSE06": 5.37, "rev-vdW-DF2": 7.15}], "agreement": {"margin": 0.1, "all methods": {"on_each_member's_sign": {"agree": 2, "disagree": 0}, "on_each_pair's_order": {"agree": 1, "disagree": 0}}, "HSE06 against r²SCAN": {"on_each_member's_sign": {"agree": 2, "disagree": 0}, "on_each_pair's_order": {"agree": 1, "disagree": 0}, "mean_difference": -1.15, "mean_absolute_difference_as_percent_of_the_mean_size": 18.3, "mean_absolute_difference_in_changes_between_members_as_percent_of_their_mean_size": 2.3}, "rev-vdW-DF2 against r²SCAN": {"on_each_member's_sign": {"agree": 2, "disagree": 0}, "on_each_pair's_order": {"agree": 1, "disagree": 0}, "mean_difference": 0.44, "mean_absolute_difference_as_percent_of_the_mean_size": 7.0, "mean_absolute_difference_in_changes_between_members_as_percent_of_their_mean_size": 88.4}}}]}